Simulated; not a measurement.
{"series": "PtF2*, on the clean faces of conductors", "what_changes": "the face", "about": "These values are gathered from the members' own records, and the series may have further members that aren't given here. A pair of members is compared in the methods that have both. The methods disagree on it if two put it in opposite orders, each by more than any stated margin, and it's otherwise too close to tell if one is within that margin. Signs are counted likewise. A percentage is null where the mean size is within the margin. Agreement between methods doesn't show that they're right.", "quantities": [{"quantity": "the energy of PtF2(g) → PtF2*, in eV", "methods_and_checks": ["Plane-wave PAW DFT. rev-vdW-DF2 made the structures and vibrations, from starts that learned potentials proposed, and r²SCAN+rVV10, optB88-vdW and RPBE are single points on those structures. optB88-vdW is close kin to rev-vdW-DF2, so their agreement shows little, and RPBE has no dispersion, so it binds large fragments too weakly. A star marks what is adsorbed. Each fragment is alone in its cell on a clean face, where a film that grows is crowded and rough. Energies are electronic, with no zero-point energy unless they say so. Against 9 binding energies of H, O and small molecules on Ru, Rh and Ir, derived from measurements, the mean absolute error was 0.33 eV (29% of the mean size) in rev-vdW-DF2, 0.49 (43%) in r²SCAN+rVV10, 0.33 (29%) in optB88-vdW and 0.29 (25%) in RPBE. In rev-vdW-DF2, all of them were too strong. RPBE's error is mostly that of NH₃ and two alkanes, which it binds too weakly or not at all. In rev-vdW-DF2, 7 differences between them of over 0.2 eV (0.61 on average) were 25% off, and 100% had the right sign. So rev-vdW-DF2 missed our pass mark (0.2 eV and 25%, with differences under 50% off and 85% right in sign). Trends between faces are barely tested. No measured case had a halogen, a precursor or a large ligand, or was on Mo or a compound. In all 26 whole reactions that were checked against tabulated enthalpies (of metal halides, carbonyls and RuO₄), all four methods put the way from the gaseous precursor to the film too far uphill, by a mean 1.6 to 1.9 eV a molecule (47% to 57% of the mean size). Their spread doesn't show this error, and how it's shared among the steps is unknown."], "members": [{"member": "Pt(111)", "rev-vdW-DF2": -2.78, "r²SCAN+rVV10": -3.14, "optB88-vdW": -2.77, "RPBE": -1.64}, {"member": "PtSi(011)", "note": "In DFT 2 of its 4 starts didn't stay whole, and the lowest of those became PtF* + F*, so this minimum may be a high and short-lived one, whose energy is no guide to how strongly the face binds it.", "rev-vdW-DF2": -3.46, "r²SCAN+rVV10": -3.6, "optB88-vdW": -3.48, "RPBE": -2.71}], "agreement": {"margin": 0.05, "all methods but RPBE": {"on_each_member's_sign": {"agree": 2, "disagree": 0}, "on_each_pair's_order": {"agree": 1, "disagree": 0}}, "all methods": {"on_each_member's_sign": {"agree": 2, "disagree": 0}, "on_each_pair's_order": {"agree": 1, "disagree": 0}}, "r²SCAN+rVV10 against rev-vdW-DF2": {"on_each_member's_sign": {"agree": 2, "disagree": 0}, "on_each_pair's_order": {"agree": 1, "disagree": 0}, "mean_difference": -0.25, "mean_absolute_difference_as_percent_of_the_mean_size": 8.0, "mean_absolute_difference_in_changes_between_members_as_percent_of_their_mean_size": 32.4}, "optB88-vdW against rev-vdW-DF2": {"on_each_member's_sign": {"agree": 2, "disagree": 0}, "on_each_pair's_order": {"agree": 1, "disagree": 0}, "mean_difference": -0.005, "mean_absolute_difference_as_percent_of_the_mean_size": 0.5, "mean_absolute_difference_in_changes_between_members_as_percent_of_their_mean_size": 4.4}, "RPBE against rev-vdW-DF2": {"on_each_member's_sign": {"agree": 2, "disagree": 0}, "on_each_pair's_order": {"agree": 1, "disagree": 0}, "mean_difference": 0.945, "mean_absolute_difference_as_percent_of_the_mean_size": 30.3, "mean_absolute_difference_in_changes_between_members_as_percent_of_their_mean_size": 57.4}}}]}